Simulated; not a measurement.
{"formula": "Cu3NbSe4", "space_group": "P-43m", "property": "the band gap in the modified Becke–Johnson potential, a semilocal stand-in for a hybrid", "method": {"name": "the mBJ potential, starting from the crystal as relaxed in r²SCAN", "program": "VASP 6.6.1", "run_in": "mBJ", "in_general": "Tran and Blaha's potential (2009) is made for gaps. It is self-consistent on the ground state's structure and magnetic order, without spin–orbit coupling. In our tests against measured gaps, it erred by 0.2 eV without bias for 29 common s–p semiconductors, where r²SCAN was 0.55 too low. mBJ averaged 0.7 too low for wide-gap insulators, 0.4 for empty d shells and 1.3 for copper(I). Open d shells can be far off. VASP gives the potential and its levels, and our own scripts find the band edges.", "caveats": ["The authors of mBJ fitted its two parameters to the measured band gaps of 23 solids, and this crystal may have been among them."]}, "values": {"band_gap_in_mBJ_in_eV": 1.49, "excess_of_the_least_direct_gap_over_the_band_gap_in_mBJ_in_eV": 0.37}, "structure": {"cell": {"a": 5.663}, "sites": [["Cu", "3c", 0, 0.5, 0.5], ["Nb", "1b", 0.5, 0.5, 0.5], ["Se", "4e", 0.2505, 0.2505, 0.2505]], "relaxed_in": "r²SCAN", "starting_structure": "a calculated one from the Materials Project"}, "notes_on_the_results": {"notes": ["Band gap in mBJ, by VASP, on the structure that r²SCAN gave: 1.49 eV, indirect, from R to X. The least direct gap is 1.86 eV, at X.", "The potential's strength c, which follows from the cell's mean of |∇ρ|/ρ, is 1.27. Becke and Johnson's own potential has c = 1.", "Band gap in r²SCAN itself, by our DFT code in the ground state: 1.54 eV, indirect, from R to X."]}, "run_times": {"this_calculation": ["VASP, mBJ ground state and band-edge search (8 atoms, 54 k-points): 1.8 min on 16 vCPUs (Intel Xeon)."]}}